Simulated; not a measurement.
{"formula": "Pb5Zr3Ti2O15", "space_group": "Cm", "property": "relaxed structure and formation energy", "method": {"name": "r²SCAN", "program": "dft", "known_error": "On oxides and halides in our tests, it missed measured formation enthalpies by 0.07 eV per atom and volumes by 1% on average. Its competing phases and elements may have used any of our builds. Put on one zero, their energies agreed within 0.13 meV per atom in nine of ten, but about one magnetic run in fifty ended in another state."}, "notes": ["A learned potential took the relaxation's first steps, and DFT finished it. No distortion of lower symmetry was looked for, except any that an order of spins or orbitals brings, so the crystal may be unstable against one.", "The values with spin–orbit coupling rest on a further run, with no atom moved. All the others leave it out. In our tests on four compounds of Pb, formation energies lay 0.12 eV per atom below measured enthalpies on average without the coupling, and 0.03 below with it.", "The hull is built from a list of measured and predicted phases of these elements, in the same method. Most of those were relaxed by a learned potential and then loosely by DFT, which in a few left the potential's cell as it was.", "In our tests the cohesive energies of 22 transition metals missed by 0.4 eV per atom on average, and a compound carries its elements' errors in proportion.", "Without spin–orbit coupling, which lowers free atoms of Tl, Pb, Bi and Po, the cohesive energy is too high.", "A label such as Pb1 counts that element's sites, in the structure's order.", "The formation energy is relative to fcc Pb, ω-Zr (lower in r²SCAN than its usual form), ω-Ti (lower in r²SCAN than its usual form) and O₂ molecules.", "In a wide-gap oxide of Ti, V, Nb, Ta, Mo or W, the gap in r²SCAN is typically 0 to 15% below the measured edge of absorption, by our tests.", "With spin–orbit coupling a gap in r²SCAN is usually too narrow, so it needn't be nearer the real one than the gap without."], "caution": "Some of these results are doubtful; see the notes after them.", "values": {"formation_energy_eV_per_atom": -2.632, "energy_above_hull_meV_per_atom": 33, "cohesive_energy_eV_per_atom": 5.96, "band_gap_eV": 3.14, "gap_is_direct": true, "least_direct_gap_eV": 3.14, "density_g_per_cm3": 7.89, "volume_Å3_per_atom": 13.85, "magnetic_order": "none", "formation_energy_with_spin_orbit_eV_per_atom": -2.569, "band_gap_with_spin_orbit_eV": 2.96, "least_direct_gap_with_spin_orbit_eV": 2.96, "dimensions_of_bonding": 3, "is_polar": true, "nearest_neighbours_Å": {"Ti–O": 1.85, "Zr–O": 2.0, "Pb–O": 2.37}, "neighbours": {"Pb1": "7 O at 2.40 to 2.95 Å [2 more O at 3.06 Å]", "Pb2, Pb3 and Pb5": "7 O (3 at 2.37 to 2.48 and 4 at 2.78 to 2.97 Å) [more O from 3.06 Å]", "Pb4": "9 O (3 at 2.45 to 2.47 and 6 at 2.87 to 2.96 Å) [3 more O at 3.41 to 3.47 Å]", "Zr1, Zr2 and Zr3": "6 O at 2.00 to 2.25 Å [ZrO₆ octahedron, uneven bonds, angles 79 to 101°]", "Ti1 and Ti2": "6 O at 1.85 to 2.26 Å [TiO₆ octahedron, uneven bonds, angles 79 to 104°]", "O1, O2, O3 and O4": "1 Ti at 1.88 to 2.07 Å, 1 Zr at 2.03 to 2.25 Å and 3 Pb (1 at 2.37 to 2.47 and 2 at 2.93 to 2.96 Å)", "O5": "2 Zr at 2.02 and 2.14 Å (162° apart) and 3 Pb (1 at 2.48 and 2 at 2.97 Å)", "O6": "1 Zr at 2.04 Å, 1 Ti at 2.14 Å (Zr–O–Ti 169°) and 3 Pb (1 at 2.45, 1 at 2.78 and 1 at 2.85 Å)", "O7": "2 Ti at 1.89 and 2.26 Å and 3 Pb (1 at 2.41, 1 at 2.76 and 1 at 2.84 Å)", "O8": "1 Ti at 1.85 Å, 1 Zr at 2.25 Å and 2 Pb at 2.44 and 2.89 Å", "O9": "2 Zr at 2.00 and 2.15 Å (165° apart) and 1 Pb at 2.47 Å", "O10": "2 Zr at 2.02 and 2.14 Å (165° apart) and 2 Pb at 2.49 and 2.87 Å"}, "shortest_distances_of_other_pairs_Å": {"Pb–Ti": 3.29, "Pb–Zr": 3.3, "Pb–Pb": 3.81}, "lowest_mixture_of_other_formulas": [{"formula": "PbTiO3", "space_group": "P4mm", "share_of_atoms": 0.4, "formation_energy_eV_per_atom": -2.544, "structure_is_from": "the Materials Project"}, {"formula": "ZrO2", "space_group": "P2_1/c", "share_of_atoms": 0.36, "formation_energy_eV_per_atom": -3.742, "structure_is_from": "the Materials Project"}, {"formula": "PbO", "space_group": "P4/nmm", "share_of_atoms": 0.24, "formation_energy_eV_per_atom": -1.248, "structure_is_from": "the Materials Project"}], "energy_above_that_mixture_meV_per_atom": 33}, "structure": {"cell": {"a": 17.286, "b": 5.779, "c": 7.194, "beta": 105.52}, "sites": [["Pb", "2a", 0, 0, 0], ["Pb", "2a", 0.1833, 0, 0.8013], ["Pb", "2a", 0.3999, 0, 0.6043], ["Pb", "2a", 0.5895, 0, 0.4035], ["Pb", "2a", 0.7812, 0, 0.1879], ["Zr", "2a", 0.3885, 0, 0.0543], ["Zr", "2a", 0.7892, 0, 0.6551], ["Zr", "2a", 0.9903, 0, 0.454], ["Ti", "2a", 0.1926, 0, 0.2646], ["Ti", "2a", 0.5919, 0, 0.8634], ["O", "2a", 0.0918, 0, 0.3165], ["O", "2a", 0.2809, 0, 0.1229], ["O", "2a", 0.4908, 0, 0.9157], ["O", "2a", 0.6837, 0, 0.729], ["O", "2a", 0.8813, 0, 0.5072], ["O", "4b", 0.0426, 0.2635, 0.6335], ["O", "4b", 0.1386, 0.2482, 0.021], ["O", "4b", 0.236, 0.2525, 0.4132], ["O", "4b", 0.3436, 0.2383, 0.8215], ["O", "4b", 0.4469, 0.2581, 0.2245]], "relaxed_in": "r²SCAN", "before_relaxation": {"source": "a calculated one from the Materials Project", "space_group": "Cm", "cell": {"a": 17.452, "b": 5.842, "c": 7.301, "beta": 105.58}, "sites": [["Pb", "2a", 0, 0, 0], ["Pb", "2a", 0.1853, 0, 0.8024], ["Pb", "2a", 0.3991, 0, 0.6034], ["Pb", "2a", 0.591, 0, 0.405], ["Pb", "2a", 0.7851, 0, 0.1881], ["Zr", "2a", 0.3903, 0, 0.0536], ["Zr", "2a", 0.7903, 0, 0.6531], ["Zr", "2a", 0.9929, 0, 0.4555], ["Ti", "2a", 0.1942, 0, 0.2631], ["Ti", "2a", 0.5935, 0, 0.8639], ["O", "2a", 0.0937, 0, 0.3136], ["O", "2a", 0.2828, 0, 0.122], ["O", "2a", 0.4924, 0, 0.9149], ["O", "2a", 0.6853, 0, 0.7272], ["O", "2a", 0.8839, 0, 0.5094], ["O", "4b", 0.0448, 0.263, 0.6327], ["O", "4b", 0.1404, 0.2499, 0.0191], ["O", "4b", 0.2382, 0.2513, 0.4108], ["O", "4b", 0.3444, 0.2378, 0.82], ["O", "4b", 0.4475, 0.2591, 0.2238]]}}, "notes_on_the_results": {"notes": ["In a separate calculation of its elastic constants at 0 K, a strain lowered the structure's energy, so it came out mechanically unstable. These values are for it undistorted.", "Through its 7 to 9 O, each Pb shares faces with 0 to 3 Zr and 1 to 3 Ti, edges with 1 to 6 Pb, 0 to 4 Zr and 0 to 2 Ti, and corners with 2 to 8 Pb and 0 to 3 Zr. Through its 6 O, Zr1 shares a face with 1 Pb, edges with 3 Pb, and corners with 3 Pb, 4 Zr (Zr–O–Zr 165°) and 2 Ti. Through its 6 O, Zr2 shares faces with 2 Pb, edges with 2 Pb, and corners with 2 Pb, 3 Zr (Zr–O–Zr 162 to 165°) and 3 Ti. Through its 6 O, Zr3 shares faces with 3 Pb, edges with 3 Pb, and corners with 1 Pb, 3 Zr (Zr–O–Zr 162 to 165°) and 3 Ti. Through its 6 O, Ti1 shares faces with 4 Pb, edges with 2 Pb, and corners with 4 Zr and 2 Ti (Ti–O–Ti 167°). Through its 6 O, Ti2 shares faces with 4 Pb, edges with 3 Pb, and corners with 4 Zr and 2 Ti (Ti–O–Ti 167°).", "Another structure of this formula, one from the Materials Project in space group Cm too, lies 2 meV per atom below the crystal, which counts as a tie, and has nearly the same volume.", "No moments survive from a start with parallel spins.", "The band gap is direct, at the zone-boundary point k = (0, 0, 0.5). Here k is in the reciprocal axes of the conventional cell."]}, "run_times": {"relaxation_and_ground_state": ["The learned potential PET-MAD, first guess at the structure, which DFT may not use (25 atoms): 17 s on 4 vCPUs (AMD EPYC).", "r²SCAN single point (25 atoms, 36 k-points, spin-polarised): 3 s on one H100 GPU.", "r²SCAN single point, 2 runs (25 atoms): 22 s (20 k-points) and 47 s (120 k-points) on 4 vCPUs (Intel Xeon).", "r²SCAN relaxation (25 atoms, 36 k-points, 6 steps): 32 s on 4 vCPUs (Intel Xeon 6975P-C).", "r²SCAN single point with band energies, 2 runs (25 atoms, 36 k-points): 54 s (bands at 25 k-points) and 2.2 min (bands at 67 k-points) on 4 vCPUs (Intel Xeon).", "r²SCAN+SOC single point with band energies (25 atoms, 20 k-points, bands at 10 k-points): 70 s on 4 vCPUs (Intel Xeon 6975P-C).", "r²SCAN+SOC single point with band energies (25 atoms, 20 k-points, with a search for the band edges over many further k-points): 24 s on 16 vCPUs (AMD EPYC).", "Together these used 31 vCPU-minutes and 3 s of an H100."]}}